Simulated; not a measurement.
{"formula": "Mg3Ag2Zn7", "space_group": "R-3m", "property": "Bader charges", "method": {"name": "r²SCAN, with Bader's analysis of the density", "program": "our DFT code", "known_error": "In our tests on over 100 crystals, our DFT code's and VASP's mean charges of an element differed by 0.01 e in the median, and by about 0.3 e at most, in perchlorates, where our DFT code's match a calculation with all the electrons."}, "notes": ["Sites are numbered by element in the order of the structure's list, and are given only where an element's atoms differ by 0.05 e or more.", "A Bader charge is not an oxidation state: in a salt it's usually smaller, and in an alloy it also counts how the atoms share the space.", "Our own script averages the atoms' charges, and gives any maximum of the density on a bond between two like atoms of a non-metal or metalloid to those atoms.", "Electrons between the atoms, as in an electride, count as an atom's unless the density has a maximum there."], "values": {"mean_charges_e": {"Mg": 1.55, "Ag": -0.74, "Zn": -0.46}, "charges_of_unlike_sites_e": {"Zn1": -0.75, "Zn2": -0.41}, "mean_basin_volumes_Å3": {"Mg": 7.0, "Ag": 22.1, "Zn": 18.9}}, "structure": {"cell": {"a": 5.139, "c": 25.905}, "sites": [["Mg", "3a", 0, 0, 0], ["Mg", "6c", 0, 0, 0.1447], ["Ag", "6c", 0, 0, 0.3336], ["Zn", "3b", 0, 0, 0.5], ["Zn", "18h", 0.1649, 0.8351, 0.2465]], "relaxed_in": "r²SCAN", "starting_structure": "a calculated one from the Alexandria database"}, "ground_state": {"method": "r²SCAN", "program": "our DFT code", "energy_above_hull_meV_per_atom": 18, "magnetic_order": "none"}, "run_times": {"this_property": ["Our DFT code, r²SCAN single point with Bader charges (12 atoms, 500 k-points): 35 s on 4 vCPUs (AMD EPYC)."]}}